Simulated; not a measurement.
{"property": "adsorption energy", "adsorbate": "SiH2I2", "adsorbate_name": "diiodosilane", "adsorbate_formula": "H2I2Si", "surface": "bare CoSi₂(111), ending in a Si–Co–Si trilayer", "series": ["Adsorption of the disubstituted silanes, SiH2X2, on bare CoSi₂(111), ending in a Si–Co–Si trilayer, changing the group X", "Adsorption of SiH2I2 on bare silicides and aluminides, changing the compound"], "definition": "The energy of the slab with one adsorbate, less those of the relaxed clean slab and the free adsorbate, so that a negative one means binding. It has no zero-point, thermal or spin–orbit term.", "method": "Plane-wave PAW DFT, with a dipole correction and Gaussian smearing of 0.2 eV, extrapolated to none. r²SCAN+rVV10 relaxed the slabs at a cutoff of 570 eV with a shifted 3×3 mesh. rev-vdW-DF2 and vdW-DF2 each relaxed the lowest structure and its references again, with no search of its own (so a looser form may be lower in it) and with the slab scaled to its own lattice, at 510 eV (570 for vdW-DF2). The free adsorbate is in a box, at Γ with 0.01 eV of smearing. The DFT code's cutoffs are the middle of a smooth edge, and its single points have its search for lower electronic states. The slab's runs have no spin.", "slab": "The slab was cut from the bulk crystal, with 3 Si–Co–Si trilayers. The lowest is held at the bulk's places. Its cell has 54 Si and 27 Co, and one adsorbate on one side, which is 0.91 per nm².", "search": "The learned potential PET-MAD with D3 and another learned potential proposed poses from 208 starts and 48 further moves. DFT took a few steps in 10 trials, and went on to relax 5. The search was for the whole molecule, and didn't look for its reactions, whose products may lie much lower. Starts were put in contact, so a barrier may lie between the gas and a structure here.", "known_errors": "This sort of face wasn't checked against measurements. On others r²SCAN+rVV10 mostly bound small adsorbates too strongly, with mean errors of 23% for atoms, radicals and CO on bare metals, 31% for other molecules there and 41% on bare conducting compounds. Against the RPA on its own structures, on Cu, Ru, Mo and TiN, r²SCAN+rVV10 bound molecules more strongly by 0.42 eV on average (44%, in 38 cases), and atoms and radicals by 0.45 eV (12%, in 17). rev-vdW-DF2 did so by 21% and 13%. In 70 random cases, two searches that were at least as thorough as this one differed by over 0.05 eV in five (by up to 1.2 eV, or about 50%), and in a sixth only one of them found a minimum with the molecule whole. So a lower structure is missed in a few per cent or more. In 25 cases, 1.3 to 2 times the area moved the energy by 0.02 eV on average (1%), and 0.19 at most. On ten metallic faces two more held layers moved CO's and O's energies by 0.06 eV on average (2%), and by 0.13 at most.", "adsorption_energy_eV": {"r²SCAN+rVV10": -0.62, "rev-vdW-DF2": -0.53, "vdW-DF2": -0.44}, "agreement": "The 3 functionals agree on the sign. They span 0.18 eV, or 29% of r²SCAN+rVV10's value.", "lower_product_from_another_start": {"about": "So in r²SCAN+rVV10 the whole adsorbate is at best metastable. The barrier to this wasn't calculated and may be high, and other products may lie lower.", "binding": "It is split into SiH2 (bonded to the surface's Co and Si) and 2 × I (bonded to the surface's Co and Si). Within the adsorbate 2 I–Si bonds opened.", "energy_from_the_same_zero_eV": {"r²SCAN+rVV10": -2.81, "rev-vdW-DF2": -2.42, "vdW-DF2": -1.0}}, "log10_of_the_desorption_rate_per_s": {"about": "Only an estimate, which takes the binding energy for the barrier. Its prefactor of 1e16 per second is assumed, and could be off by two or three powers of ten. Each 0.1 eV of error in the energy is about another, and r²SCAN+rVV10 mostly binds too strongly, so the true rate is probably higher, and may lie outside the range. A reaction may come first.", "150 °C": {"r²SCAN+rVV10": 9, "range_over_the_functionals": [9, 11]}, "300 °C": {"r²SCAN+rVV10": 11, "range_over_the_functionals": [11, 12]}}, "in_r²SCAN+rVV10": {"geometry": {"about": "A bond here is a distance within 0.4 Å of the sum of two covalent radii, or 0.3 Å with H.", "binding": "1 of its I is bonded to 1 Co of the surface.", "bonds_to_the_surface": {"adsorbate I (which had bonds to 1 Si) to surface Co": {"ang": [2.68], "bond_index_ICOBI": [0.21]}}, "height_of_its_lowest_I_over_the_outermost_Si_ang": 2.29, "its_most_changed_bonds_free_and_adsorbed_ang": {"I–Si": [[2.435, 2.535], [2.435, 2.417]], "Si–H": [[1.475, 1.478], [1.475, 1.477]]}, "largest_move_in_the_slab_but_for_H_ang": {"Co": 0.26}, "shortest_distance_to_its_periodic_images_ang": 7.82}, "parts_of_the_energy_eV": {"straining_the_slab": 0.3, "straining_the_adsorbate": 0.07, "joining_the_two_in_those_shapes": -0.99}, "rVV10's_term_within_the_whole_eV": -0.45, "bader_charges_e": {"net_on_the_adsorbate's_atoms": 0.14, "at_its_closest_bonds_before_and_after": {"adsorbate I (which had bonds to 1 Si)": [-0.59, -0.38], "surface Co": [-1.02, -0.7]}}, "dipole_of_the_free_adsorbate_debye": 0.78, "work_function_clean_and_covered_eV": [5.33, 4.44], "d_band_centre_of_the_clean_site_from_the_fermi_level_eV": {"Co": -1.28}, "vibrations": {"about": "Harmonic and unscaled. The slab is fixed but for atoms bonded to the adsorbate (unless 6.5 or more times as heavy as their partner), so some modes are partly the slab's. The zero-point change is with all of it fixed. The adsorbed list has only modes with over 12% of their kinetic energy on the adsorbate, so it may lack the Co–I stretching against the surface, in which mostly the slab's lighter atom moves. Modes against the surface are rough, and those under 100 cm⁻¹ aren't listed.", "free_per_cm": [2261, 2242, 929, 792, 664, 497, 395, 326], "adsorbed_per_cm": [2250, 2209, 876, 723, 626, 440, 377, 277], "change_of_zero_point_energy_on_adsorption_eV": 0.0}, "other_relaxed_structures": [{"binding": "1 of its I is bonded to 1 Co of the surface.", "closest_bonds": ["adsorbate I (which had bonds to 1 Si) to surface Co, 2.67 Å"], "energy_from_the_same_zero_eV": -0.58}, {"binding": "No atom of it is within bonding distance of the surface, and it has no ordinary hydrogen bond.", "energy_from_the_same_zero_eV": -0.53}], "structure": {"about": "In Å, from the slab's nearest atom, with z along the outward normal.", "cell_ang": [[11.259, 0.0, 0.0], [-5.629, 9.75, 0.0], [0.0, 0.0, 29.0]], "adsorbate": ["Si -2.04 0.51 3.75", "H -1.61 1.02 5.07", "H -2.63 1.55 2.87", "I -3.50 -1.39 4.03", "I 0.15 -0.16 2.67"], "nearest_atoms_of_the_slab": ["Co 0.00 0.00 0.00", "Si -3.77 2.18 0.37", "Si 1.99 -1.14 0.34", "Si -1.97 -1.15 0.33", "Si 0.01 2.29 0.37", "Co -1.88 3.25 -0.25", "Co -3.75 0.01 -0.28", "Si -1.85 1.08 -1.01", "Si 0.01 -2.16 -1.01", "Si -5.62 -1.09 0.40"]}}, "as_the_other_functionals_relaxed_it": {"rev-vdW-DF2": {"lattice_longer_by_percent": 0.8, "bond_from_its_I_to_Co_ang": 2.7}, "vdW-DF2": {"lattice_longer_by_percent": 3.1, "binding": "No atom of it is within bonding distance of the surface, and it has no ordinary hydrogen bond.", "distance_from_its_I_to_Si_ang": 4.23}}, "orbital_levels_from_the_vacuum_eV": {"about": "An empty level within 1.2 eV of the vacuum is left out.", "r²SCAN+rVV10": {"free_adsorbate": {"highest_filled": -6.93, "lowest_empty": -2.03}}}, "runs_below": "They are those on the slab with its adsorbate, and any that ran out of memory. The references' had like inputs, and are left out with their warnings. The first steps were stopped after six on purpose, which the DFT code can call a failure.", "run_times": ["relaxations with a learned potential, and not DFT (86 atoms): 22 s on one shared H100.", "search for poses with the learned potential PET-MAD-S 1.6.0 and D3 (86 atoms): 898 s on 16 vCPUs (AMD EPYC).", "r²SCAN+rVV10 first steps from several poses in the DFT code, 3 runs (86 atoms): 806 to 1,219 s each on 8 vCPUs (AMD EPYC).", "r²SCAN+rVV10 relaxation, 4 runs (86 atoms): 165 to 612 s each on 8 vCPUs (AMD EPYC, Intel Xeon).", "r²SCAN+rVV10 forces at displaced structures, for vibrations, in the DFT code (86 atoms): 9,869 s on 8 vCPUs (Intel Xeon).", "r²SCAN+rVV10 single point, 5 runs (86 atoms): 268 to 1,453 s each on 8 vCPUs (AMD EPYC, Intel Xeon).", "rev-vdW-DF2 relaxation, 2 runs (86 atoms): 435 to 627 s each on 8 vCPUs (Intel Xeon).", "rev-vdW-DF2 single point, 2 runs (86 atoms): 77 to 86 s each on 8 vCPUs (AMD EPYC).", "vdW-DF2 relaxation, 2 runs (86 atoms): 152 to 808 s each on 8 vCPUs (AMD EPYC).", "vdW-DF2 single point, 2 runs (86 atoms): 67 to 184 s each on 8 vCPUs (AMD EPYC, Intel Xeon)."]}